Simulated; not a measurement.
{"series": "Core levels after adsorption of BuOH on hydroxylated amorphous oxides", "what_changes": "the oxide", "about": "These values are gathered from the members' own records, and the series may have further members that aren't given here. A pair of members is compared in the methods that have both. The methods disagree on it if two put it in opposite orders, each by more than any stated margin, and it's otherwise too close to tell if one is within that margin. Signs are counted likewise. A percentage is null where the mean size is within the margin. Agreement between methods doesn't show that they're right.", "quantities": [{"quantity": "O 1s binding energy from the clean face's vacuum level, in eV", "methods_and_checks": ["Plane-wave PAW DFT in VASP 6.6.1, as the difference of total energies with and without a core hole, corrected on a surface for the hole's periodic images. Each functional takes the same structure, which r²SCAN+rVV10 in our DFT code relaxed, mostly from a learned potential's proposal. Each element's binding energies are tied to one measured line, so the functionals' agreement on their size shows little, and it's their changes between members that test them. The runs have a frozen core, and on our test molecules r²SCAN's 2p shifts of Al, Si, P and S were on average 6 to 7% larger than all-electron PySCF's, by up to 0.6 eV, and some metals' were off by as large a share or more. A small shift whose initial- and final-state parts nearly cancel can be off by a larger one. A member with unlike atoms of an element gives the sort that its note names. Unless the quantity names an element, that atom can be of another element from one member to the next, as the one that binds comes first. Outside metals each face has its own zero, its vacuum level, so a change of binding energy between faces includes that of their potentials, and spectra wouldn't show it as it stands. Members can differ in their site and coverage, and their own records have the known errors."], "members": [{"member": "amorphous Al₂O₃ with 7.2 OH per nm²", "note": "1s of O in BuOH, bonded to H and C, and to Al of the surface", "r²SCAN": 539.5, "HSE06": 539.51, "PBEsol": 539.45}, {"member": "amorphous SiO₂ with 4.1 OH per nm²", "note": "1s of O in BuOH (which has no bond to the surface), bonded to H and C; its sort is unchecked against measurements", "r²SCAN": 538.46, "HSE06": 538.45, "PBEsol": 538.48}, {"member": "amorphous HfO₂ with 6.7 OH per nm²", "note": "1s of O in BuOH, bonded to H and C, and to Hf of the surface; its sort is unchecked against measurements", "r²SCAN": 537.5, "HSE06": 537.51, "PBEsol": 537.48}], "agreement": {"margin": 0.1, "all methods": {"on_each_member's_sign": {"agree": 3, "disagree": 0}, "on_each_pair's_order": {"agree": 3, "disagree": 0}}, "HSE06 against r²SCAN": {"on_each_member's_sign": {"agree": 3, "disagree": 0}, "on_each_pair's_order": {"agree": 3, "disagree": 0}, "mean_difference": 0.00333, "mean_absolute_difference_as_percent_of_the_mean_size": 0.0, "mean_absolute_difference_in_changes_between_members_as_percent_of_their_mean_size": 1.0}, "PBEsol against r²SCAN": {"on_each_member's_sign": {"agree": 3, "disagree": 0}, "on_each_pair's_order": {"agree": 3, "disagree": 0}, "mean_difference": -0.0167, "mean_absolute_difference_as_percent_of_the_mean_size": 0.0, "mean_absolute_difference_in_changes_between_members_as_percent_of_their_mean_size": 3.5}}}, {"quantity": "shift from free BuOH's O bonded to H and C, in eV", "methods_and_checks": ["Plane-wave PAW DFT in VASP 6.6.1, as the difference of total energies with and without a core hole, corrected on a surface for the hole's periodic images. Each functional takes the same structure, which r²SCAN+rVV10 in our DFT code relaxed, mostly from a learned potential's proposal. Each element's binding energies are tied to one measured line, so the functionals' agreement on their size shows little, and it's their changes between members that test them. The runs have a frozen core, and on our test molecules r²SCAN's 2p shifts of Al, Si, P and S were on average 6 to 7% larger than all-electron PySCF's, by up to 0.6 eV, and some metals' were off by as large a share or more. A small shift whose initial- and final-state parts nearly cancel can be off by a larger one. A member with unlike atoms of an element gives the sort that its note names. Unless the quantity names an element, that atom can be of another element from one member to the next, as the one that binds comes first. Outside metals each face has its own zero, its vacuum level, so a change of binding energy between faces includes that of their potentials, and spectra wouldn't show it as it stands. Members can differ in their site and coverage, and their own records have the known errors."], "members": [{"member": "amorphous Al₂O₃ with 7.2 OH per nm²", "note": "1s of O in BuOH, bonded to H and C, and to Al of the surface; counted from free BuOH's O bonded to H and C", "r²SCAN": 0.85, "HSE06": 0.87, "PBEsol": 0.74}, {"member": "amorphous SiO₂ with 4.1 OH per nm²", "note": "1s of O in BuOH (which has no bond to the surface), bonded to H and C; counted from free BuOH's O bonded to H and C; its sort is unchecked against measurements", "r²SCAN": -0.18, "HSE06": -0.19, "PBEsol": -0.23}, {"member": "amorphous HfO₂ with 6.7 OH per nm²", "note": "1s of O in BuOH, bonded to H and C, and to Hf of the surface; counted from free BuOH's O bonded to H and C; its sort is unchecked against measurements", "r²SCAN": -1.14, "HSE06": -1.13, "PBEsol": -1.23}], "agreement": {"margin": 0.1, "all methods": {"on_each_member's_sign": {"agree": 3, "disagree": 0}, "on_each_pair's_order": {"agree": 3, "disagree": 0}}, "HSE06 against r²SCAN": {"on_each_member's_sign": {"agree": 3, "disagree": 0}, "on_each_pair's_order": {"agree": 3, "disagree": 0}, "mean_difference": 0.00667, "mean_absolute_difference_as_percent_of_the_mean_size": 1.8, "mean_absolute_difference_in_changes_between_members_as_percent_of_their_mean_size": 1.5}, "PBEsol against r²SCAN": {"on_each_member's_sign": {"agree": 3, "disagree": 0}, "on_each_pair's_order": {"agree": 3, "disagree": 0}, "mean_difference": -0.0833, "mean_absolute_difference_as_percent_of_the_mean_size": 11.5, "mean_absolute_difference_in_changes_between_members_as_percent_of_their_mean_size": 3.0}}}, {"quantity": "C 1s binding energy from the clean face's vacuum level, in eV", "methods_and_checks": ["Plane-wave PAW DFT in VASP 6.6.1, as the difference of total energies with and without a core hole, corrected on a surface for the hole's periodic images. Each functional takes the same structure, which r²SCAN+rVV10 in our DFT code relaxed, mostly from a learned potential's proposal. Each element's binding energies are tied to one measured line, so the functionals' agreement on their size shows little, and it's their changes between members that test them. The runs have a frozen core, and on our test molecules r²SCAN's 2p shifts of Al, Si, P and S were on average 6 to 7% larger than all-electron PySCF's, by up to 0.6 eV, and some metals' were off by as large a share or more. A small shift whose initial- and final-state parts nearly cancel can be off by a larger one. A member with unlike atoms of an element gives the sort that its note names. Unless the quantity names an element, that atom can be of another element from one member to the next, as the one that binds comes first. Outside metals each face has its own zero, its vacuum level, so a change of binding energy between faces includes that of their potentials, and spectra wouldn't show it as it stands. Members can differ in their site and coverage, and their own records have the known errors."], "members": [{"member": "amorphous Al₂O₃ with 7.2 OH per nm²", "note": "1s of C in BuOH, bonded to 2 H, O and C", "r²SCAN": 292.4, "HSE06": 292.48, "PBEsol": 292.3}, {"member": "amorphous SiO₂ with 4.1 OH per nm²", "note": "1s of C in BuOH (which has no bond to the surface), bonded to 2 H, O and C; its sort is unchecked against measurements", "r²SCAN": 291.94, "HSE06": 291.98, "PBEsol": 291.89}, {"member": "amorphous HfO₂ with 6.7 OH per nm²", "note": "1s of C in BuOH, bonded to 2 H, O and C; its sort is unchecked against measurements", "r²SCAN": 291.36, "HSE06": 291.43, "PBEsol": 291.27}], "agreement": {"margin": 0.1, "all methods": {"on_each_member's_sign": {"agree": 3, "disagree": 0}, "on_each_pair's_order": {"agree": 3, "disagree": 0}}, "HSE06 against r²SCAN": {"on_each_member's_sign": {"agree": 3, "disagree": 0}, "on_each_pair's_order": {"agree": 3, "disagree": 0}, "mean_difference": 0.0633, "mean_absolute_difference_as_percent_of_the_mean_size": 0.0, "mean_absolute_difference_in_changes_between_members_as_percent_of_their_mean_size": 3.8}, "PBEsol against r²SCAN": {"on_each_member's_sign": {"agree": 3, "disagree": 0}, "on_each_pair's_order": {"agree": 3, "disagree": 0}, "mean_difference": -0.08, "mean_absolute_difference_as_percent_of_the_mean_size": 0.0, "mean_absolute_difference_in_changes_between_members_as_percent_of_their_mean_size": 4.8}}}, {"quantity": "shift from free BuOH's C bonded to 2 H, O and C, in eV", "methods_and_checks": ["Plane-wave PAW DFT in VASP 6.6.1, as the difference of total energies with and without a core hole, corrected on a surface for the hole's periodic images. Each functional takes the same structure, which r²SCAN+rVV10 in our DFT code relaxed, mostly from a learned potential's proposal. Each element's binding energies are tied to one measured line, so the functionals' agreement on their size shows little, and it's their changes between members that test them. The runs have a frozen core, and on our test molecules r²SCAN's 2p shifts of Al, Si, P and S were on average 6 to 7% larger than all-electron PySCF's, by up to 0.6 eV, and some metals' were off by as large a share or more. A small shift whose initial- and final-state parts nearly cancel can be off by a larger one. A member with unlike atoms of an element gives the sort that its note names. Unless the quantity names an element, that atom can be of another element from one member to the next, as the one that binds comes first. Outside metals each face has its own zero, its vacuum level, so a change of binding energy between faces includes that of their potentials, and spectra wouldn't show it as it stands. Members can differ in their site and coverage, and their own records have the known errors."], "members": [{"member": "amorphous Al₂O₃ with 7.2 OH per nm²", "note": "1s of C in BuOH, bonded to 2 H, O and C; counted from free BuOH's C bonded to 2 H, O and C", "r²SCAN": 0.32, "HSE06": 0.36, "PBEsol": 0.2}, {"member": "amorphous SiO₂ with 4.1 OH per nm²", "note": "1s of C in BuOH (which has no bond to the surface), bonded to 2 H, O and C; counted from free BuOH's C bonded to 2 H, O and C; its sort is unchecked against measurements", "r²SCAN": -0.14, "HSE06": -0.14, "PBEsol": -0.21}, {"member": "amorphous HfO₂ with 6.7 OH per nm²", "note": "1s of C in BuOH, bonded to 2 H, O and C; counted from free BuOH's C bonded to 2 H, O and C; its sort is unchecked against measurements", "r²SCAN": -0.73, "HSE06": -0.7, "PBEsol": -0.83}], "agreement": {"margin": 0.1, "all methods": {"on_each_member's_sign": {"agree": 3, "disagree": 0}, "on_each_pair's_order": {"agree": 3, "disagree": 0}}, "HSE06 against r²SCAN": {"on_each_member's_sign": {"agree": 3, "disagree": 0}, "on_each_pair's_order": {"agree": 3, "disagree": 0}, "mean_difference": 0.0233, "mean_absolute_difference_as_percent_of_the_mean_size": 5.9, "mean_absolute_difference_in_changes_between_members_as_percent_of_their_mean_size": 3.8}, "PBEsol against r²SCAN": {"on_each_member's_sign": {"agree": 3, "disagree": 0}, "on_each_pair's_order": {"agree": 3, "disagree": 0}, "mean_difference": -0.0967, "mean_absolute_difference_as_percent_of_the_mean_size": 24.4, "mean_absolute_difference_in_changes_between_members_as_percent_of_their_mean_size": 4.8}}}, {"quantity": "shift from free BuOH's C bonded to 2 H and 2 C, in eV", "methods_and_checks": ["Plane-wave PAW DFT in VASP 6.6.1, as the difference of total energies with and without a core hole, corrected on a surface for the hole's periodic images. Each functional takes the same structure, which r²SCAN+rVV10 in our DFT code relaxed, mostly from a learned potential's proposal. Each element's binding energies are tied to one measured line, so the functionals' agreement on their size shows little, and it's their changes between members that test them. The runs have a frozen core, and on our test molecules r²SCAN's 2p shifts of Al, Si, P and S were on average 6 to 7% larger than all-electron PySCF's, by up to 0.6 eV, and some metals' were off by as large a share or more. A small shift whose initial- and final-state parts nearly cancel can be off by a larger one. A member with unlike atoms of an element gives the sort that its note names. Unless the quantity names an element, that atom can be of another element from one member to the next, as the one that binds comes first. Outside metals each face has its own zero, its vacuum level, so a change of binding energy between faces includes that of their potentials, and spectra wouldn't show it as it stands. Members can differ in their site and coverage, and their own records have the known errors."], "members": [{"member": "amorphous Al₂O₃ with 7.2 OH per nm²", "note": "1s of C in BuOH, bonded to 2 H and 2 C; counted from free BuOH's C bonded to 2 H and 2 C (the mean of 2 such atoms, at 290.44 eV in r²SCAN, which lie from 290.39 to 290.48)", "r²SCAN": -0.07, "HSE06": -0.05, "PBEsol": -0.15}, {"member": "amorphous SiO₂ with 4.1 OH per nm²", "note": "1s of C in BuOH (which has no bond to the surface), bonded to 2 H and 2 C; counted from free BuOH's C bonded to 2 H and 2 C (the mean of 2 such atoms, at 290.44 eV in r²SCAN, which lie from 290.39 to 290.48); its sort is unchecked against measurements", "r²SCAN": -0.73, "HSE06": -0.74, "PBEsol": -0.8}, {"member": "amorphous HfO₂ with 6.7 OH per nm²", "note": "1s of C in BuOH, bonded to 2 H and 2 C; counted from free BuOH's C bonded to 2 H and 2 C (the mean of 2 such atoms, at 290.44 eV in r²SCAN, which lie from 290.39 to 290.48); its sort is unchecked against measurements", "r²SCAN": -0.82, "HSE06": -0.8, "PBEsol": -0.93}], "agreement": {"margin": 0.1, "all methods": {"on_each_member's_sign": {"agree": 2, "disagree": 0, "too_close_to_tell": 1}, "on_each_pair's_order": {"agree": 2, "disagree": 0, "too_close_to_tell": 1}}, "HSE06 against r²SCAN": {"on_each_member's_sign": {"agree": 2, "disagree": 0, "too_close_to_tell": 1}, "on_each_pair's_order": {"agree": 2, "disagree": 0, "too_close_to_tell": 1}, "mean_difference": 0.01, "mean_absolute_difference_as_percent_of_the_mean_size": 3.1, "mean_absolute_difference_in_changes_between_members_as_percent_of_their_mean_size": 4.0}, "PBEsol against r²SCAN": {"on_each_member's_sign": {"agree": 2, "disagree": 0, "too_close_to_tell": 1}, "on_each_pair's_order": {"agree": 2, "disagree": 0, "too_close_to_tell": 1}, "mean_difference": -0.0867, "mean_absolute_difference_as_percent_of_the_mean_size": 16.0, "mean_absolute_difference_in_changes_between_members_as_percent_of_their_mean_size": 5.3}}}, {"quantity": "shift from free BuOH's C bonded to 3 H and C, in eV", "methods_and_checks": ["Plane-wave PAW DFT in VASP 6.6.1, as the difference of total energies with and without a core hole, corrected on a surface for the hole's periodic images. Each functional takes the same structure, which r²SCAN+rVV10 in our DFT code relaxed, mostly from a learned potential's proposal. Each element's binding energies are tied to one measured line, so the functionals' agreement on their size shows little, and it's their changes between members that test them. The runs have a frozen core, and on our test molecules r²SCAN's 2p shifts of Al, Si, P and S were on average 6 to 7% larger than all-electron PySCF's, by up to 0.6 eV, and some metals' were off by as large a share or more. A small shift whose initial- and final-state parts nearly cancel can be off by a larger one. A member with unlike atoms of an element gives the sort that its note names. Unless the quantity names an element, that atom can be of another element from one member to the next, as the one that binds comes first. Outside metals each face has its own zero, its vacuum level, so a change of binding energy between faces includes that of their potentials, and spectra wouldn't show it as it stands. Members can differ in their site and coverage, and their own records have the known errors."], "members": [{"member": "amorphous Al₂O₃ with 7.2 OH per nm²", "note": "1s of C in BuOH, bonded to 3 H and C; counted from free BuOH's C bonded to 3 H and C", "r²SCAN": -0.33, "HSE06": -0.3, "PBEsol": -0.41}, {"member": "amorphous SiO₂ with 4.1 OH per nm²", "note": "1s of C in BuOH (which has no bond to the surface), bonded to 3 H and C; counted from free BuOH's C bonded to 3 H and C; its sort is unchecked against measurements", "r²SCAN": -0.99, "HSE06": -0.99, "PBEsol": -1.05}, {"member": "amorphous HfO₂ with 6.7 OH per nm²", "note": "1s of C in BuOH, bonded to 3 H and C; counted from free BuOH's C bonded to 3 H and C; its sort is unchecked against measurements", "r²SCAN": -0.88, "HSE06": -0.85, "PBEsol": -1.0}], "agreement": {"margin": 0.1, "all methods": {"on_each_member's_sign": {"agree": 3, "disagree": 0}, "on_each_pair's_order": {"agree": 2, "disagree": 0, "too_close_to_tell": 1}}, "HSE06 against r²SCAN": {"on_each_member's_sign": {"agree": 3, "disagree": 0}, "on_each_pair's_order": {"agree": 3, "disagree": 0}, "mean_difference": 0.02, "mean_absolute_difference_as_percent_of_the_mean_size": 2.7, "mean_absolute_difference_in_changes_between_members_as_percent_of_their_mean_size": 4.5}, "PBEsol against r²SCAN": {"on_each_member's_sign": {"agree": 3, "disagree": 0}, "on_each_pair's_order": {"agree": 2, "disagree": 0, "too_close_to_tell": 1}, "mean_difference": -0.0867, "mean_absolute_difference_as_percent_of_the_mean_size": 11.8, "mean_absolute_difference_in_changes_between_members_as_percent_of_their_mean_size": 9.1}}}, {"quantity": "shift from the substrate's own line, of a surface atom that the species has changed, in eV", "methods_and_checks": ["Plane-wave PAW DFT in VASP 6.6.1, as the difference of total energies with and without a core hole, corrected on a surface for the hole's periodic images. Each functional takes the same structure, which r²SCAN+rVV10 in our DFT code relaxed, mostly from a learned potential's proposal. Each element's binding energies are tied to one measured line, so the functionals' agreement on their size shows little, and it's their changes between members that test them. The runs have a frozen core, and on our test molecules r²SCAN's 2p shifts of Al, Si, P and S were on average 6 to 7% larger than all-electron PySCF's, by up to 0.6 eV, and some metals' were off by as large a share or more. A small shift whose initial- and final-state parts nearly cancel can be off by a larger one. A member with unlike atoms of an element gives the sort that its note names. Unless the quantity names an element, that atom can be of another element from one member to the next, as the one that binds comes first. Outside metals each face has its own zero, its vacuum level, so a change of binding energy between faces includes that of their potentials, and spectra wouldn't show it as it stands. Members can differ in their site and coverage, and their own records have the known errors."], "members": [{"member": "amorphous Al₂O₃ with 7.2 OH per nm²", "note": "2p3/2 of surface Al bonded to 5 O, and to O of the species", "r²SCAN": 0.77, "HSE06": 0.78, "PBEsol": 0.73}, {"member": "amorphous HfO₂ with 6.7 OH per nm²", "note": "4f7/2 of surface Hf bonded to 6 O, and to O of the species; its sort is unchecked against measurements", "r²SCAN": 0.43, "HSE06": 0.46, "PBEsol": 0.39}], "agreement": {"margin": 0.1, "all methods": {"on_each_member's_sign": {"agree": 2, "disagree": 0}, "on_each_pair's_order": {"agree": 1, "disagree": 0}}, "HSE06 against r²SCAN": {"on_each_member's_sign": {"agree": 2, "disagree": 0}, "on_each_pair's_order": {"agree": 1, "disagree": 0}, "mean_difference": 0.02, "mean_absolute_difference_as_percent_of_the_mean_size": 3.3, "mean_absolute_difference_in_changes_between_members_as_percent_of_their_mean_size": 5.9}, "PBEsol against r²SCAN": {"on_each_member's_sign": {"agree": 2, "disagree": 0}, "on_each_pair's_order": {"agree": 1, "disagree": 0}, "mean_difference": -0.04, "mean_absolute_difference_as_percent_of_the_mean_size": 6.7, "mean_absolute_difference_in_changes_between_members_as_percent_of_their_mean_size": 0.0}}}]}